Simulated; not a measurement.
{"formula": "Rb3Ba2USe6", "space_group": "C2/m", "property": "magnetic ground state among collinear orders", "method": {"name": "r²SCAN+rVV10", "program": "dft", "known_error": "On compounds of Ce, Yb and the actinides in our tests, it told rightly whether a magnet has a net moment or is an antiferromagnet in 29 of 41, and gave moments to 30 of 43 that have no magnetic order. Its competing phases and elements may have used any of our builds. Put on one zero, their energies agreed within 0.13 meV per atom in nine of ten, but about one magnetic run in fifty ended in another state."}, "notes": ["The moments are spins alone, and a site's is that within a sphere whose radius is about 0.4 of its atom's shortest bond.", "A label such as Se1 counts that element's sites, in the structure's order.", "The values with spin–orbit coupling rest on a further run, with no atom moved and the spins started along c. All the others leave it out. A small change in an actinide's spin doesn't show that the coupling matters little.", "A partly filled 5f shell has several states in r²SCAN, and a calculation can end in one that is up to 0.1 eV per atom above the lowest, with another gap and another ranking of the magnetic orders.", "The moments on uranium are the spins alone, without the orbital moment, which opposes the spin and is usually as large or larger. The real moments on uranium, and their order, may be quite different, or they may vanish.", "r²SCAN puts the filled 5f levels of uranium too high and the empty ones too low, so the real gap may be much wider than r²SCAN's.", "With spin–orbit coupling a gap in r²SCAN+rVV10 is usually too narrow, so it needn't be nearer the real one than the gap without."], "caution": "Some of these results are doubtful; see the notes after them.", "structure": {"cell": {"a": 7.919, "b": 13.671, "c": 8.23, "beta": 108.86}, "sites": [["Rb", "2a", 0, 0, 0], ["Rb", "4g", 0, 0.3263, 0], ["Ba", "4h", 0, 0.1658, 0.5], ["U", "2d", 0, 0.5, 0.5], ["Se", "4i", 0.2821, 0, 0.7067], ["Se", "8j", 0.2137, 0.3548, 0.7057]], "relaxed_in": "r²SCAN+rVV10", "starting_structure": "a calculated one from the Alexandria database"}, "values": {"magnetic_order": "antiferromagnetic", "kind_of_order_is_decided_in_this_method": true, "net_moment_μB_per_formula_unit": 0.0, "site_moments_μB": {"U": [1.35, -1.35], "Se1": [0.05, -0.05], "Se2": [0.05, -0.05]}, "with_spin_orbit": {"sizes_of_spin_moments_μB": {"U": 1.22}}, "without_it_on_the_same_k_points": {"sizes_of_spin_moments_μB": {"U": 1.35}}, "list_of_orders": [{"order": "the ground state's order (spins opposed in half of the U–U pairs at 7.90 Å and none at 8.23 Å)", "energy_meV_per_magnetic_atom": -1.1}, {"order": "spins opposed in all of the U–U pairs at 7.90 Å and none at 8.23 Å", "energy_meV_per_magnetic_atom": -1.1}, {"order": "spins opposed in all of the U–U pairs at 7.90 Å and all at 8.23 Å", "energy_meV_per_magnetic_atom": -1.0}, {"order": "spins opposed in half of the U–U pairs at 7.90 Å and all at 8.23 Å", "energy_meV_per_magnetic_atom": -1.0}, {"order": "parallel spins", "energy_meV_per_magnetic_atom": 0}]}, "ground_state": {"method": "r²SCAN+rVV10", "program": "dft", "energy_above_hull_meV_per_atom": 0}, "notes_on_the_results": {"notes": ["By their coarse meshes of k-points, the list's energies can be several meV off.", "Spins are opposed in half of the U–U pairs at 7.90 Å and in all at 7.92 Å. The spins form alternating (110) layers, 6.6 Å apart. With its spins parallel, the net moment is 1.00 μB per formula unit, which counts the spin outside the spheres too. The spins lie 7.9 Å or more apart and hardly couple, so they would be paramagnetic at all but the lowest temperatures.", "This is the lowest state found from seven collinear starts. The list's distances and energies, per U, are from rougher runs with fewer k-points, on the structure relaxed from parallel spins. With the full k-points, and relaxed only where that promised a gain, this state lies 1.0 meV per U below parallel spins. Relaxing this order promised next to no gain, so its structure is the one to which the parallel start relaxed. The list leaves out further states, from −0.7 up.", "The ground state's band edges weren't searched for again with spin–orbit coupling, so its gap with that may be too wide."]}}